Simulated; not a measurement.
{"formula": "MgO", "space_group": "Fm-3m", "property": "a dopant's or impurity's charge states, levels and formation energy", "of": {"defect": "interstitial K"}, "series": ["Guests between the atoms in MgO (Fm-3m)", "K between the atoms in different crystals"], "results": {"r²SCAN": {"method": {"name": "r²SCAN supercell at one k-point, searched from several starting structures in PBEsol, corrected for its size, and set against HSE06's band edges, with the energies of the states that are stable or nearly so from a larger supercell of 160 atoms", "program": "VASP 6.6.1 for the supercells and the alignment of the band edges, and our DFT code for the host's permittivities, gap in HSE06 and competing phases, with our own scripts for the search, the relaxations and the size correction", "known_error": "As it's run here, against 10 measured levels of interstitials (all in Si or Ge), this method was 0.08 eV off on average, or 7% of the gap (18% at worst), where guessing mid-gap is 27% off. Any that it didn't find in the gap (2) count as at its edge. That passed our mark. The tests of the method as it's run here weren't blind: the calculation, and our rules for which values count, were refined after results on those cases had been seen, though nothing was fitted to them. Formation energies were checked only for 8 interstitial 3d metals in Si, and were 0.43 eV (16%) from measured ones on average, and mostly too low.", "formation_energies": "They are VASP's, all raised by 0.01 eV, which is our DFT code's difference from it on single points at a charge of +1, each with its own elements. That is because VASP's PAW files here are lighter."}, "values": {"host_band_gap_in_HSE06_eV": 6.54, "stable_charges": [1, 0], "transition_levels": [{"charges": "+1/0", "rests_on": "a hydrogen-like model with r²SCAN's band mass", "above_valence_band_eV": 6.49, "below_conduction_band_eV": 0.05, "kind": "shallow donor"}], "formation_energy_with_fermi_level_at_valence_band_top_eV": {"+1": 6.43, "0": 12.92}, "formation_energy_with_fermi_level_in_mid_gap_eV": 9.7, "growth_for_these_energies": {"favours_the_defect": "most", "chemical_potentials_from_elements_at_0_K_eV": {"K": 0.0}, "in_equilibrium_with": ["elemental K"]}}, "bader_charges": {"method": "Bader's partition of r²SCAN's density in our DFT code, on VASP's structures and spins, in units of e. They are usually much smaller than formal charges.", "by_the_cell's_charge": {"+1": {"guest": 0.65, "nearest_neighbours": [{"element": "Mg", "count": 1, "mean_charge": 1.67, "in_the_perfect_crystal": 1.74}, {"element": "O", "count": 6, "mean_charge": -1.69, "in_the_perfect_crystal": -1.74}]}}}, "second_code": {"method": "Our DFT code repeated the stable states in r²SCAN as single points on VASP's structures and spins, with its own PAW files and its own energies of the elements. It then searched each for a lower electronic state, with the spin free and the atoms held. The structures, the band edges, any change in a larger supercell and any hydrogen-like estimate are taken from the first calculation, so those aren't checked.", "formation_energy_from_the_elements_in_mid_gap": {"VASP_eV": 9.7, "dft_eV": 9.7, "difference_as_percent": 0.1}, "search_by_charge": {"+1": "It found no state more than 0.05 eV lower."}}}, "HSE06": {"method": {"name": "HSE06 supercell at one k-point, with the atoms relaxed from where r²SCAN left them after a search in PBEsol, and corrected for its size, with r²SCAN's changes of energy in a larger supercell of 160 atoms", "program": "Our DFT code, after the semilocal runs in VASP 6.6.1, with our own scripts for the search, the relaxations and the size correction", "known_error": "As it's run here, against 9 measured levels of interstitials (all in Si or Ge), this method was 0.13 eV off on average, or 12% of the gap (28% at worst), where guessing mid-gap is 26% off. Any that it didn't find in the gap (2) count as at its edge. That missed our pass mark, since it lacked over a fifth of the levels. It gave no value for 1 more. The tests of the method as it's run here weren't blind: the calculation, and our rules for which values count, were refined after results on those cases had been seen, though nothing was fitted to them."}, "values": {"host_band_gap_eV": 6.54, "stable_charges": [1, 0], "transition_levels": [{"charges": "+1/0", "rests_on": "a hydrogen-like model with r²SCAN's band mass", "above_valence_band_eV": 6.49, "below_conduction_band_eV": 0.05, "kind": "shallow donor"}]}}, "DD-RSH-CAM": {"method": {"name": "DD-RSH-CAM supercell at one k-point, with the atoms relaxed from where r²SCAN left them after a search in PBEsol, and corrected for its size, with r²SCAN's changes of energy in a larger supercell of 160 atoms", "program": "Our DFT code, after the semilocal runs in VASP 6.6.1, with our own scripts for the search, the relaxations and the size correction", "known_error": "As it's run here, against 9 measured levels of interstitials (all in Si or Ge), this method was 0.23 eV off on average, or 20% of the gap (54% at worst), and mostly too high, where guessing mid-gap is 26% off. Any that it didn't find in the gap (2) count as at its edge. That missed our pass mark, since it lacked over a fifth of the levels. It gave no value for 1 more. The tests of the method as it's run here weren't blind: the calculation, and our rules for which values count, were refined after results on those cases had been seen, though nothing was fitted to them."}, "values": {"host_band_gap_eV": 8.53, "stable_charges": [1, 0], "transition_levels": [{"charges": "+1/0", "rests_on": "a hydrogen-like model with r²SCAN's band mass", "above_valence_band_eV": 8.47, "below_conduction_band_eV": 0.05, "kind": "shallow donor"}]}}}, "agreement": "The functionals r²SCAN, HSE06 and DD-RSH-CAM agree that this defect can turn positive (a donor level), and that it is stable at a charge of +1 and 0. A level counts here however deep it is, and needn't dope the crystal. The one level that can be compared is (+1/0): r²SCAN, HSE06 and DD-RSH-CAM make it shallow by the same hydrogen-like model, and differ by under 1% of the gap. These results aren't independent: the hybrids start from r²SCAN's structures and spins, or from each other's, and try no other charge, and r²SCAN takes HSE06's band edges.", "formation_energy_from_the_elements_in_mid_gap": {"about": "The guest comes from its element at 0 K, and any atom that it replaces returns to its own, so no compound limits their chemical potentials. The Fermi level is in the middle of HSE06's gap, and each method has its own lowest charge there. The elements have r²SCAN's structures and magnetic orders in each method, but for weak moments and moves worth under 0.05 eV, and any change that r²SCAN found in a larger supercell is added in each. Unless it's noted otherwise, the r²SCAN and rev-vdW-DF2 values are VASP's, shifted by our DFT code's difference from it on single points in r²SCAN. The HSE06 value comes from the same code and supercells as its levels, with no dispersion forces. The rev-vdW-DF2 value comes from single points in VASP on r²SCAN's structures and spins, at each charge within 0.5 eV of the lowest in r²SCAN. HSE06's and rev-vdW-DF2's formation energies haven't been checked against measurements.", "r²SCAN": {"program": "VASP, shifted towards our DFT code", "charge": 1, "energy_eV": 9.7}, "HSE06": {"program": "our DFT code", "charge": 1, "energy_eV": 9.83, "by_charge_with_fermi_level_at_valence_band_top_eV": {"+1": 6.56}}, "rev-vdW-DF2": {"program": "VASP, shifted towards our DFT code", "charge": 1, "energy_eV": 9.71}, "agreement": {"on_the_sign": "they agree", "spread_eV": 0.13, "spread_as_percent_of_the_mean_size": 1}}, "explaining_quantities": {"about": "These are for the first supercell, and the charges that came out stable, except those whose energy is only an estimate. Each functional relaxes from the last one's structure, and stops once it's predicted to gain under 8 meV more (16 in r²SCAN, after its first step), so distances may be a few hundredths of an Å off its own minimum, or still the last one's. One k-point can split bonds that should be equal, by as much as 6% for a soft centre in a narrow gap, and so a splitting of that size doesn't show a real distortion. A guest's move off its site may be false too. Orbitals are Kohn–Sham ones at the supercell's one k-point, which misses the band edges, and count from that functional's own valence-band top with no correction for the cell's charge, so they aren't transition levels. The nearest atoms needn't all be bonded.", "host_band_edges_on_r²SCAN's_structure_with_the_mean_potentials_aligned": {"r²SCAN": {"valence_band_top_eV": 0.0, "conduction_band_bottom_eV": 5.66}, "HSE06": {"valence_band_top_eV": -0.84, "conduction_band_bottom_eV": 5.7}}, "host_static_permittivity_in_r²SCAN_principal_values": [9.8, 9.8, 9.8], "r²SCAN": {"moments_and_shares": "within VASP's atomic spheres", "by_charge": {"+1": {"nearest_atoms_Å": {"Mg": [2.13], "O": [2.18, 2.18, 2.18, 2.51, 2.52, 2.53]}, "largest_move_of_a_host_atom_Å": 1.71, "the_cell's_moment_μB": 0, "highest_filled_orbital": {"eV": -0.05, "percent_on_the_guest": 6}, "lowest_empty_orbital": {"eV": 6.23, "percent_on_the_guest": 4}}}}, "HSE06": {"moments_and_shares": "Hirshfeld's and Voronoi's, in our DFT code", "by_charge": {"+1": {"no_atom_moved_in_this_functional": true, "nearest_atoms_Å": {"Mg": [2.13], "O": [2.18, 2.18, 2.18, 2.51, 2.52, 2.53]}, "largest_move_of_a_host_atom_Å": 1.71, "the_cell's_moment_μB": 0, "highest_filled_orbital": {"eV": -0.11, "percent_on_the_guest": 3}, "lowest_empty_orbital": {"eV": 7.15, "percent_on_the_guest": 1}}}}, "DD-RSH-CAM": {"moments_and_shares": "Hirshfeld's and Voronoi's, in our DFT code", "by_charge": {"+1": {"nearest_atoms_Å": {"Mg": [2.15], "O": [2.19, 2.19, 2.19, 2.51, 2.52, 2.52]}, "largest_move_of_a_host_atom_Å": 1.73, "the_cell's_moment_μB": 0, "highest_filled_orbital": {"eV": -0.15, "percent_on_the_guest": 1}, "lowest_empty_orbital": {"eV": 9.2, "percent_on_the_guest": 1}}}}}, "structure": {"host": {"relaxed_in": "r²SCAN", "relaxed_by": "our DFT code", "cell": {"a": 4.204}, "sites": [["Mg", "4a", 0, 0, 0], ["O", "4b", 0.5, 0.5, 0.5]], "starting_structure": "a measured one from the Crystallography Open Database"}, "defect_in_r²SCAN": {"supercell_vectors_Å": [[-6.306, 4.204, 6.306], [-6.306, -6.306, 4.204], [6.306, 4.204, 6.306]], "the_16_nearest_atoms_from_the_guest_by_charge_Å": {"+1": [["Mg", -1.24, 1.22, 1.22], ["O", -0.27, -2.14, 0.28], ["O", 2.15, 0.26, 0.27], ["O", -0.27, 0.26, -2.15], ["O", -0.27, 2.48, 0.26], ["O", -0.26, 0.28, 2.49], ["O", -2.5, 0.26, 0.27], ["Mg", 1.92, -1.91, 0.25], ["Mg", -0.26, -1.92, -1.92], ["Mg", 1.92, 0.24, -1.93], ["Mg", -0.26, 2.32, -1.92], ["Mg", 1.91, 2.33, 0.24], ["Mg", -2.34, 0.24, -1.91], ["Mg", -0.25, -1.91, 2.34], ["Mg", 1.92, 0.25, 2.34], ["Mg", -2.34, -1.92, 0.26]]}}}, "notes": {"on all the methods": ["Charges from +1 to −1 were calculated, in a supercell of 78 atoms whose images lie 9.9 Å apart. There, at one mean-value k-point, away from Γ, VASP relaxed 25 defect structures with PBEsol, and then, with r²SCAN, the best at each charge that the defect held. A relaxation stops, often at its first step in the second functional, once it is predicted to gain under 4 meV more in the first or 8 meV in the second (16 after its first step), and that gain is counted. One that runs out of steps may have up to 50 meV left. The size correction (after Kumagai and Oba) uses a static permittivity of 9.8. Of the structures in PBEsol, 16 began from random places, at charges of +1 and 0. Where PBEsol left other forms near the best there, the lowest few were relaxed in r²SCAN too. Last, three in PBEsol began from the best structure of a nearby charge. That stage, with its finds carried to nearby charges, lowered the first supercell's own state by 1.25 eV at +1.", "Only its likeliest places and some random ones were calculated, so a lower one may have been missed.", "A guest that takes a host atom's site, and leaves that atom between the others, can count as this defect too, but the search often misses such forms. The values aren't compared with those of the two as separate defects, which may cost less.", "At a charge of +1 it has in effect taken one Mg's site in the first supercell, so the atom without a site is the host's.", "Only the nearest neighbours are listed, so longer bonds may be left out.", "Every value leaves out spin–orbit coupling, which in r²SCAN hardly changes the host's gap.", "The host was relaxed with its symmetry kept. On a coarser k-mesh that both codes took, VASP's gap with the supercell's PAW files differs from our DFT code's in HSE06 by −0.033 eV (−0.5%), and in DD-RSH-CAM by −0.105 eV (−1.2%). The conduction-band bottom is set by our DFT code's gap, so depths below it from VASP's cells would change by as much against VASP's own.", "DD-RSH-CAM's share of exact exchange comes from the electronic permittivity in r²SCAN, and wasn't made self-consistent. Fitted to the screening in the random-phase approximation on r²SCAN's bands, its inverse range is 1.47 Å⁻¹.", "The search can still miss a lower structure. In 91 settled defects of a random sample, twelve further random starting structures at each charge that they held lowered the least energy at some Fermi level by over 0.1 eV in 11, in r²SCAN's first supercell. The median of those falls was 0.4 eV (17% of the gap), and the largest 1.9 eV. Counting unstable charges too, 27 of 424 states fell by over 0.1 eV. This record's values include no such further random structures.", "To scale any error here, 0.1 eV is 1.5% of this crystal's gap in HSE06. The tests and other runs of ours that the methods' notes cite mostly used earlier builds of the programs."], "on r²SCAN": ["Aligned by the mean electrostatic potential, HSE06's valence-band top lies 0.84 eV below r²SCAN's, and its conduction-band bottom 0.04 eV above r²SCAN's, whose gap is 5.66 eV with the supercell's settings. Unless it is said below, a deep level stays put while those edges move, so its depth changes by that edge's shift.", "With r²SCAN, VASP also relaxed the states that are stable or nearly so in a larger supercell, of 160 atoms whose images lie 12.6 Å apart, and corrected them likewise. That changed their energies by −0.12 eV at +1. The results include those changes, while the structures are the first cell's. Any other charge takes the change of the nearest one that was repeated. Counting from the valence-band top, the first cell alone gave (+1/0) shallow, about 0.052 eV from the conduction-band bottom by a hydrogen-like model. A still larger cell might move the formation energy by up to as much again, either way.", "The level (+1/0) is shallow: no deeper state of its electron was found by a search that began in PBEsol, and a hydrogen-like model with a calculated band mass of 0.37 free-electron masses binds it by roughly 0.052 eV.", "At a charge of +1, it has 1 Mg at 2.13 Å and 6 O at 2.18 to 2.53 Å, and one Mg atom has moved 1.7 Å away from it.", "With the Fermi level at the valence-band top, the formation energy is 21.71 eV at a charge of −1. By these runs that charge is never stable, and in a larger cell the defect may not keep it.", "HSE06 often makes so wide a gap too narrow, by a few tenths of an eV or, in the widest, by over 2 eV, so levels may lie further from one edge or both than is given, and one just inside the true gap may be missed. The edges' error also passes into the formation energies of charged states, and of those with a shallow or localised carrier.", "The chemical potentials rest on energies at 0 K in r²SCAN, by our DFT code, of the elements, the host and any competing phases, each relaxed within its symmetry and searched for lower magnetic states in small cells. Those phases were picked from lists of known and predicted crystals by earlier calculations and learned potentials' estimates, so one may have been missed. Unmeasured cells that seem to be only the host with a little of the guest weren't counted."], "on HSE06": ["Our DFT code then relaxed the perfect cell and three of the defect's structures in HSE06, on the same lattice. The perfect cell's atoms hardly moved. The valence-band top is the perfect cell's highest level, moved by HSE06's step from its k-point to the true top, and the gap of 6.5 eV is HSE06's by our DFT code.", "At each structure's end our DFT code searched for a lower electronic state, with the net spin free. The atoms were held in that search, so it can miss a state that is lower only once they have moved. For the states that count it found none more than 0.03 eV lower.", "With r²SCAN, VASP also relaxed the states that are stable or nearly so in a larger supercell, of 160 atoms whose images lie 12.6 Å apart, and corrected them likewise. That changed their energies by −0.12 eV at +1. HSE06 wasn't run in that cell, and its energies at those charges are given the same changes. Any other charge takes the change of the nearest one that was repeated.", "As the Fermi level rises through the gap, the defect's charge goes from +1 to 0. (+1/0) is shallow: no deeper state of its electron was found, and a hydrogen-like model with a calculated band mass of 0.37 free-electron masses binds it by roughly 0.052 eV. No negative state was found to be stable in the gap.", "Counting from the valence-band top, the study from r²SCAN's energies, in the same gap, has (+1/0) shallow, about 0.052 eV from the conduction-band bottom by a hydrogen-like model.", "At a charge of +1, it has 1 Mg at 2.13 Å and 6 O at 2.18 to 2.53 Å, and one Mg atom has moved 1.7 Å away from it.", "The defect's own relaxation in HSE06 gained 0.00 eV at +1, 0.02 eV at 0 and 0.02 eV at −1.", "A shallow level's depth isn't the hybrid's own, since the model takes the mass and permittivity that the study in r²SCAN used. HSE06 often makes so wide a gap too narrow, by a few tenths of an eV or, in the widest, by over 2 eV, so levels may lie further from one edge or both than is given, and one just inside the true gap may be missed."], "on DD-RSH-CAM": ["Our DFT code then relaxed the perfect cell and three of the defect's structures in DD-RSH-CAM, on the same lattice. The perfect cell's atoms hardly moved. The valence-band top is the perfect cell's highest level, moved by DD-RSH-CAM's step from its k-point to the true top, and the gap of 8.5 eV is DD-RSH-CAM's by our DFT code. DD-RSH-CAM's share of exact exchange falls from 100% at short range to 33% at long range, which is the inverse of the crystal's electronic permittivity, and is half way between at 0.3 Å.", "At each structure's end our DFT code searched for a lower electronic state, with the net spin free. The atoms were held in that search, so it can miss a state that is lower only once they have moved. For the states that count it found none more than 0.03 eV lower.", "With r²SCAN, VASP also relaxed the states that are stable or nearly so in a larger supercell, of 160 atoms whose images lie 12.6 Å apart, and corrected them likewise. That changed their energies by −0.12 eV at +1. DD-RSH-CAM wasn't run in that cell, and its energies at those charges are given the same changes. Any other charge takes the change of the nearest one that was repeated.", "As the Fermi level rises through the gap, the defect's charge goes from +1 to 0. (+1/0) is shallow: no deeper state of its electron was found, and a hydrogen-like model with a calculated band mass of 0.37 free-electron masses binds it by roughly 0.052 eV. No negative state was found to be stable in the gap.", "Counting from the valence-band top, the study from r²SCAN's energies, in HSE06's gap of 6.5 eV, has (+1/0) shallow, about 0.052 eV from the conduction-band bottom by a hydrogen-like model.", "At a charge of +1, it has 1 Mg at 2.15 Å and 6 O at 2.19 to 2.52 Å, and one Mg atom has moved 1.7 Å away from it.", "The defect's own relaxation in DD-RSH-CAM gained 0.02 eV at +1, 0.06 eV at 0 and 0.05 eV at −1.", "A shallow level's depth isn't the hybrid's own, since the model takes the mass and permittivity that the study in r²SCAN used. In our tests on oxides of Zn, Cd or main-group metals, DD-RSH-CAM's gap was usually wider than the measured one, in nine of them by 0.7 eV on average. So this gap may be too wide, and levels may lie nearer one edge or both than is given."]}, "run_times": ["HSE06 single point, with a search for lower states, in our DFT code (78 atoms): 170 s on 8 vCPUs (AMD EPYC).", "HSE06 relaxation, with a search for lower states, in our DFT code (78 atoms): 87 s on 8 vCPUs (AMD EPYC).", "HSE06 band edges of the host in our DFT code (2 atoms): 5 s on 16 vCPUs (AMD EPYC).", "HSE06 relaxation, with a search for lower states, in our DFT code, 3 runs (79 atoms): 15 to 17 s each on one H200.", "DD-RSH-CAM single point, with a search for lower states, in our DFT code (78 atoms): 275 s on 8 vCPUs (AMD EPYC).", "DD-RSH-CAM relaxation, with a search for lower states, in our DFT code (78 atoms): 150 s on 8 vCPUs (AMD EPYC).", "DD-RSH-CAM band edges of the host in our DFT code (2 atoms): 6 s on 16 vCPUs (AMD EPYC).", "DD-RSH-CAM relaxation, with a search for lower states, in our DFT code, 3 runs (79 atoms): 21 to 26 s each on one H200.", "HSE06 single point of a reference in our DFT code (1 atoms): 16 s on 8 vCPUs (AMD EPYC).", "r²SCAN single point, with a search for lower states, in our DFT code, 2 runs (78 to 79 atoms): 34 to 38 s each on 8 vCPUs (AMD EPYC).", "r²SCAN single point of a reference in our DFT code (1 atoms): 4 s on 8 vCPUs (AMD EPYC)."]}